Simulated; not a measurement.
{"step": "CH3N(CH2)NH2* → CH3N(CH)NH2* + H*", "face": "Ni(111)", "about": "Part of a network of reactions for the thermal atomic layer deposition of Ni on itself. The slab was cut from the crystal at rev-vdW-DF2's lattice (a = 3.497 Å), and is 6.1 Å thick, with its lowest 50% of atoms held. It's a magnet in rev-vdW-DF2, with up to 0.7 μB on an atom, and the learned potentials that proposed its structures take no spin. In rev-vdW-DF2's tests of this slab with Cl, CO and an adatom, a finer k-mesh than the energies' moved an energy of adsorption by up to 0.01 eV (0.8%), a wider cell (where the site was the same) by 0.007 eV (0.4%), and more held layers by 0.01 eV (0.6%), where the percentages are of those energies' mean size. r²SCAN+rVV10 makes the clean slab a stronger magnet than rev-vdW-DF2 does (0.81 μB an atom against 0.65), and can stand apart on it: counted from CH₄ and H₂, it puts a C atom 0.48 eV higher, against at most 0.13 on the pure metals without spin.", "method": "Plane-wave PAW DFT in our DFT code. rev-vdW-DF2 made the structures and vibrations, from starts that learned potentials proposed, and r²SCAN+rVV10, optB88-vdW and RPBE are single points on those structures. optB88-vdW is close kin to rev-vdW-DF2, so their agreement shows little, and RPBE has no dispersion, so it binds large fragments too weakly. A star marks what is adsorbed. Each fragment is alone in its cell on a clean face, where a film that grows is crowded and rough. Energies are electronic, with no zero-point energy unless they say so. The slab is Ni64, with its lowest 32 atoms held, in a cell of 0.85 nm² by 22.5 Å, with a dipole correction. Its k-mesh is 2×2 shifted for structures and 3×3 shifted for energies, which are extrapolated from a Gaussian smearing of 0.2 eV. Each energy had a search for lower electronic states. rev-vdW-DF2's also tested for a magnet, and the other methods have spin only where it found one. Wavenumbers are with the slab held still, so by the reduced mass the stretch of a bond to one of its atoms is too low, by up to about half where that atom is much the lighter. Reactants and products are each at their lowest found, and apart, from runs that aren't among those timed here. Atoms count as bonded within 1.22 times the sum of their covalent radii plus 0.1 Å, and hollows of different stacking aren't told apart.", "search": "The learned potential PET-MAD began 18 scans and 40 guesses with the bonds half made, and refined the lowest, which it also tried at 24 other places. Another learned potential climbed from 32 copies of the lowest tops. DFT tried 3 of the lowest paths, and a lower one may exist. Moves between sites and conformers are taken to be faster than the step. One calculator jumped between all these structures, which is the likely cause of any warning on its trajectory's energy.", "known_errors": ["Against 15 barriers of small molecules on Ru, Rh, Ir and NiAl, derived from measurements (three are those of functionals that match molecular beams, one of them RPBE), the mean absolute error was 0.41 eV (46% of the mean size) in rev-vdW-DF2, 0.50 (55%) in r²SCAN+rVV10, 0.35 (39%) in optB88-vdW and 0.16 (18%) in RPBE. On average rev-vdW-DF2 put the 7 from the gas 0.56 eV (77%) too low, the 5 splittings on the surface 0.29 eV (31%) too low and the 3 recombinations 0.28 eV (22%) too high. In rev-vdW-DF2, 29 differences between them of over 0.2 eV (0.87 on average) were 58% off, and 86% had the right sign. So rev-vdW-DF2 missed our pass mark (0.2 eV and 25%, with differences under 50% off and 85% right in sign). RPBE met it. Trends between faces are barely tested. No measured case had a halogen, a precursor or a large ligand, or was on Mo or a silicide.", "A random 162 steps were searched again on PET-MAD alone, about three times as hard and from another seed. In rev-vdW-DF2 its top was over 0.1 eV lower (about 14% of a typical barrier) in 24, and that much higher in 11. Only 10 of the lower ones were converged saddles that lead to the products, and those were at most 0.5 eV lower.", "As a test of the program alone, VASP made r²SCAN+rVV10 single points on the same structures for 1099 steps of smaller fragments without spin. Its barriers differed from our DFT code's by a mean 0.004 eV (0.6% of their mean size), and by at most 0.03."], "outcome": "The top is a saddle that was converged on DFT's forces, with a negative curvature along its mode. DFT relaxations from its two sides gave the structures before and after it. Those could stop at 0.05 eV/Å, so either may be a shelf and no true minimum.", "top_above_the_reactants_eV": {"rev-vdW-DF2": 0.59, "r²SCAN+rVV10": 0.65, "optB88-vdW": 0.69, "RPBE": 0.71, "range": "0.12 eV, 18% of their mean size (0.10 eV without RPBE)"}, "reaction_energy_eV": {"rev-vdW-DF2": -0.13, "r²SCAN+rVV10": 0.07, "optB88-vdW": -0.06, "RPBE": -0.24, "range": "0.31 eV, 248% of their mean size (0.20 eV without RPBE)", "signs": "differ"}, "rates": {"about": "By transition-state theory, at kT/h over the highest in free energy of the top and the two sides, with no tunnelling, diffusion or count of equivalent paths. Where two fragments meet, a constant is per site, and is to be multiplied by both coverages. The adsorbate's atoms vibrate harmonically on a rigid slab, with imaginary modes and those under 50 cm⁻¹ raised to that, which understates the entropy of what is loosely bound.", "°C": [200, 300, 400], "forward": {"rev-vdW-DF2_zero_point_change_to_the_top_eV": -0.16, "rev-vdW-DF2_prefactor_over_the_top_at_300_°C_per_s": "6.4e+12", "log10_rate_constant_per_s": {"rev-vdW-DF2": [8.2, 9.0, 9.7], "r²SCAN+rVV10": [7.6, 8.6, 9.3], "optB88-vdW": [7.1, 8.2, 8.9], "RPBE": [6.9, 8.0, 8.7], "range": [1.3, 1.0, 1.0], "range_without_RPBE": [1.1, 0.8, 0.8]}}, "backward": {"rev-vdW-DF2_zero_point_change_to_the_top_eV": -0.03, "rev-vdW-DF2_prefactor_over_the_top_at_300_°C_per_s": "1.7e+12", "log10_rate_constant_per_s": {"rev-vdW-DF2": [4.9, 6.2, 7.1], "r²SCAN+rVV10": [6.4, 7.4, 8.2], "optB88-vdW": [4.5, 5.9, 6.9], "RPBE": [2.4, 4.2, 5.4], "range": [4.0, 3.2, 2.8], "range_without_RPBE": [1.9, 1.5, 1.3]}}}, "in_rev-vdW-DF2": {"apart": {"CH3N(CH2)NH2*": "C to 1 Ni; N to 1 Ni (×2)", "CH3N(CH)NH2*": "C to 2 Ni; N to 1 Ni", "H*": "H to 3 Ni"}, "along_the_path": {"before": {"eV_against_the_top_on_the_structures_mesh": -0.58, "parting_C1–H2_Å": 1.11, "bonded": "C to 1 Ni; N to 1 Ni (×2)"}, "top": {"eV_against_the_top_on_the_structures_mesh": 0.0, "parting_C1–H2_Å": 1.66, "bonded": "C to 2 Ni; H to 1 Ni; N to 1 Ni (×2)"}, "after": {"eV_against_the_top_on_the_structures_mesh": -0.6, "parting_C1–H2_Å": 2.77, "bonded": "C to 3 Ni; H to 3 Ni; N to 1 Ni (×2)"}}, "at_the_top": {"bonds_to_the_slab_Å": {"C1–Ni(s)": [1.89, 1.97], "H2–Ni(s)": [1.5], "N4–Ni(s)": [1.98], "N9–Ni(s)": [2.03]}, "own_bonds_Å": {"C1–N4": 1.48, "N4–C5": 1.47, "N4–N9": 1.47}, "bader_charge_e": -0.25, "bader_charges_e": {"C1": -0.03, "N4": -0.67, "C5": 0.3, "N9": -0.67}, "work_function_eV": {"clean": 5.33, "with_it": 3.61}, "d_band_centre_of_the_bonded_atoms_when_clean_eV": -1.46, "moment_of_the_cell_μB": {"clean": 41.45, "with_it": 40.34}, "largest_move_of_a_slab_atom_Å": 0.12, "wavenumbers_cm-1": "875i 121 130 173 237 276 299 342 424 474 501 572 593 743 812 880 1036 1043 1097 1163 1217 1257 1384 1420 1435 1535 1808 2898 2904 3003 3036 3221 3348", "structure_Å": "C1 0.00 0.00 1.51; H2 1.43 0.85 1.47; H3 -0.37 0.60 2.36; N4 0.25 -1.40 1.92; C5 -0.51 -1.84 3.10; H6 -0.15 -1.31 4.00; H7 -0.40 -2.93 3.21; H8 -1.57 -1.61 2.92; N9 1.68 -1.70 2.02; H10 2.14 -1.03 2.65; H11 1.76 -2.65 2.40; Ni(s) -1.35 0.33 0.11; Ni(s) 1.12 0.46 0.05; Ni(s) -0.20 -1.86 0.05; Ni(s) 2.34 -1.78 0.10"}}, "run_times": ["a search for a fragment's poses with the learned potential PET-MAD (75 atoms): 425 s on 16 vCPUs (AMD EPYC).", "a search for a step's saddles with the learned potential PET-MAD (75 atoms): 480 s on 16 vCPUs (AMD EPYC).", "rev-vdW-DF2 search for a saddle and its ends in our DFT code, with the learned potential PET-MAD choosing the steps (75 atoms): 1,171 s on 16 vCPUs (AMD EPYC).", "rev-vdW-DF2 relaxation of a slab in our DFT code (64 atoms): 78 s on 16 vCPUs (AMD EPYC).", "rev-vdW-DF2 single point on a slab in our DFT code, with a search for lower electronic states, 3 runs (64 to 75 atoms): 145 to 184 s each on 16 vCPUs (AMD EPYC, Intel Xeon).", "r²SCAN+rVV10 single point on a slab in our DFT code, with a search for lower electronic states, 2 runs (64 to 75 atoms): 446 to 550 s each on 16 vCPUs (AMD EPYC, Intel Xeon).", "optB88-vdW single point on a slab in our DFT code, with a search for lower electronic states, 2 runs (64 to 75 atoms): 158 to 226 s each on 16 vCPUs (AMD EPYC, Intel Xeon).", "RPBE single point on a slab in our DFT code, with a search for lower electronic states, 2 runs (64 to 75 atoms): 142 to 316 s each on 16 vCPUs (AMD EPYC, Intel Xeon).", "searches for saddles and their ends with a learned potential, and not DFT (75 atoms): 15 s on one shared H100.", "rev-vdW-DF2 force constants of an adsorbate by finite differences in our DFT code, 2 runs (75 atoms): 484 to 800 s each on 16 vCPUs (AMD EPYC)."]}